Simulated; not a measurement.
{"formula": "Ti2C", "space_group": "Fd-3m", "property": "electron–phonon coupling and superconductivity", "method": {"name": "Harmonic phonons and their coupling to the electrons by linear response in r²SCAN, without spin–orbit coupling, and then the isotropic Eliashberg equations, with an assumed μ* of 0.13, the conventional value (arXiv:cond-mat/9604124), which we take at the phonons' root mean square energy", "program": "our DFT code", "known_error": "In our tests on 39 superconductors it gave 0.3 to 5.5 times the measured transition temperature, and typically 1.3 times, on 20 its λ was typically 1.5 times the value inferred from experiment, and a few metals that hardly superconduct, or don't, got transitions of up to 12 K."}, "notes": ["The mesh of phonons stands for a supercell 12 Å wide. The electrons' smearing of 0.4 eV, with which the phonons were calculated, can hide a weak charge-density wave. For the sums over the Fermi surface, the phonons and their coupling were interpolated onto a much denser mesh.", "A transition temperature of zero means that none was found down to 0.1 K."], "values": {"electron_phonon_coupling_lambda": 0.18, "lambda_by_the_element_that_moves": {"Ti": 0.14, "C": 0.03}, "three_lowest_branches_share_of_lambda_percent": 18, "most_strongly_coupled_share_of_the_zone_that_gives_half_of_lambda_percent": 44, "superconducting_temperature_K": 0.0, "superconducting_temperature_at_other_mu_star_K": {"0.10": 0, "0.16": 0}, "superconducting_temperature_anisotropic_K": 0.0, "sommerfeld_coefficient_with_phonon_enhancement_mJ_per_K2_per_mol_of_formula_units": 3.2, "states_of_both_spins_at_fermi_level_per_eV_per_atom": 0.39, "plasma_energy_eV": 2.7, "root_mean_square_fermi_speed_1e6_m_per_s": 0.31, "coupling_weighted_logarithmic_mean_phonon_energy_meV": 32, "coupling_weighted_root_mean_square_phonon_energy_meV": 42, "lambda_times_mean_square_phonon_energy_meV2": 310, "phonon_energy_below_which_half_of_lambda_lies_meV": 32, "highest_phonon_energy_meV": 90}, "structure": {"origin_choice": 2, "cell": {"a": 8.621}, "sites": [["Ti", "32e", 0.2437, 0.2437, 0.2437], ["C", "16c", 0, 0, 0]], "relaxed_in": "r²SCAN", "starting_structure": "a calculated one from the Materials Project"}, "ground_state": {"method": "r²SCAN", "program": "our DFT code", "energy_above_hull_meV_per_atom": 5, "magnetic_order": "none"}, "repeats": [{"of": "Eliashberg theory", "report": ["Superconductivity: VASP repeated it on the same r²SCAN crystal, by moving atoms in a supercell of 96 atoms, 12.1 Å wide, and worked out the matrix elements between 600 points of the Fermi surface. Our own sum over them gives λ = 0.21, with 0.45 states per eV per atom at VASP's Fermi level. The phonons that couple have a logarithmic mean of 31.8 meV and a root mean square of 42.1 meV, so λ⟨ω²⟩ = 366 meV². By McMillan's formula with μ* = 0.13, that leaves no transition above 0.2 K. On VASP's own bands, γ is then 3.88 mJ/(mol K²). The anisotropic equations weren't repeated. Its bands cross more sharply than its mesh of levels resolves, which in tests put the plasma energy up to 4% high and the resistivity 6% low. A soft phonon that lies between the supercell's own wavevectors can be missed, which puts λ too low.", "VASP took the crystal as our DFT code had relaxed it, so that structure is unchecked. VASP's values come from a supercell of 96 atoms, 12.1 Å wide, with phonons that are interpolated plainly. The repeat's λ is our own sum over VASP's matrix elements."]}], "notes_on_the_results": {"notes": ["With an eighth of the points on the mesh for the Fermi surface, λ comes out 15% lower. That is usually mostly the coarser mesh's own error, and no error bar. The full mesh's density of states is within 3% of the converged one. The phonons' own mesh wasn't refined."]}, "run_times": {"this_property": ["Our DFT code, r²SCAN single point, 2 runs (12 atoms): 5 s (4×4×4 k-mesh) and 10 s (8×8×8 k-mesh) on 4 vCPUs (Intel Xeon).", "Our DFT code, r²SCAN relaxation (12 atoms, 6×6×6 k-mesh, 3 steps): 4 s on 4 vCPUs (AMD EPYC 9R45).", "Our DFT code, r²SCAN DFPT electron–phonon coupling with its ground state, Boltzmann resistivity and Eliashberg equations (12 atoms, 6×6×6 k-mesh, 2×2×2 q-mesh, 14×14×14 fine k- and q-mesh): 27 min on 16 vCPUs (AMD EPYC).", "Together these used 7.3 vCPU-hours."]}}